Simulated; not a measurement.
{"formula": "C4H14ClErO9", "space_group": "C2/c", "property": "orbital make-up of the electronic states", "method": {"name": "r²SCAN+rVV10, with Löwdin's projections of the states", "program": "our DFT code", "known_error": "In our tests on 61 crystals, our DFT code and VASP agreed within 0.05 eV on a centre and 1 point on a share nine times in ten, but another choice of orbitals often changes a share by 10 to 60% of itself, and typically moves a centre by 0.1 eV, or by 0.3 for an early metal's d and 0.7 for a metal's p."}, "notes": ["Our DFT code projects the states on free atoms' orbitals, made orthogonal by Löwdin's method, and our own script averages over energy, so counts and shares are approximate.", "A shell's centre is the mean energy of the middle 80% of its filled states, over all its element's atoms, and its marks are the means around their 10% and 90% points. Its count includes its share of the bonds, so a formally empty shell has one too.", "What a shell has below the lowest energy that is counted, as in the 2s bands of N, O and F, is left out, so its count can be short.", "Energies are from the valence-band top, and states are counted down to −12 eV. A shell may have gaps between its marks, so its centre is a mean and needn't be a level. Weight in a distant band can pull a mark far out, and the centre too.", "The shares of the highest filled and the lowest empty state are means over any states that are degenerate with them. Those within 0.3 eV can differ, since a flatter band nearby can outweigh that state.", "The rest of the states lies in shells that aren't named, such as most elements' outer s, or in no orbital, as between the atoms. Most metals' empty p shells aren't projected on, so their neighbours' counts and shares take in part of that weight.", "The d shell of Er is wide enough to take in part of the neighbours' states, so its weight in the filled states can be too high.", "The remaining notes are on the crystal's structure and ground state.", "Er is calculated as trivalent, with its 4f electrons held in the core, so their moment and levels are left out. Its PAW file is pslibrary's, regenerated with an added f projector that was set by agreement with VASP.", "The gap in r²SCAN+rVV10 is usually too narrow, but the 4f levels that are left out, above all Pr's and Tb's, can really lie inside a wide gap, and make the real one narrower still."], "values": {"filled_shells": {"Er 5d": {"electrons_per_atom": 1.1, "centre_eV": -3.45, "lower_mark_eV": -7.0, "upper_mark_eV": -0.8}, "H 1s": {"electrons_per_atom": 0.5, "centre_eV": -5.45, "lower_mark_eV": -7.9, "upper_mark_eV": -2.1}, "C 2p": {"electrons_per_atom": 2.5, "centre_eV": -4.52, "lower_mark_eV": -8.3, "upper_mark_eV": -1.5}, "O 2p": {"electrons_per_atom": 4.9, "centre_eV": -3.11, "lower_mark_eV": -7.0, "upper_mark_eV": -0.6}, "Cl 3p": {"electrons_per_atom": 5.6, "centre_eV": -0.37, "lower_mark_eV": -1.4, "upper_mark_eV": -0.2}}, "shares_within_0.3_eV_of_the_valence_band_top_percent": {"Cl 3p": 57, "O 2p": 37, "C 2p": 3, "H 1s": 1, "the rest": 1}, "shares_within_0.3_eV_of_the_conduction_band_bottom_percent": {"C 2p": 48, "O 2p": 26, "H 1s": 11, "Er 5d": 8, "the rest": 6}, "shares_of_the_highest_filled_state_percent": {"O 2p": 84, "C 2p": 12, "Er 5d": 1, "Cl 3p": 1, "the rest": 2}, "shares_of_the_lowest_empty_state_percent": {"C 2p": 50, "O 2p": 25, "Er 5d": 12, "H 1s": 9, "the rest": 4}}, "structure": {"cell": {"a": 12.992, "b": 11.396, "c": 7.671, "beta": 109.88}, "sites": [["Er", "4e", 0, 0.0566, 0.25], ["H", "8f", 0.0554, 0.3095, 0.3354], ["H", "8f", 0.0973, 0.4948, 0.4216], ["H", "8f", 0.095, 0.4111, 0.5808], ["H", "8f", 0.1595, 0.1308, 0.5934], ["H", "8f", 0.1711, 0.2905, 0.1001], ["H", "8f", 0.2348, 0.1095, 0.474], ["H", "8f", 0.2303, 0.3193, 0.8201], ["C", "8f", 0.1351, 0.1335, 0.9481], ["C", "8f", 0.2164, 0.2237, 0.0538], ["O", "4e", 0, 0.2592, 0.25], ["O", "8f", 0.0701, 0.0885, 0.0212], ["O", "8f", 0.1319, 0.0967, 0.7915], ["O", "8f", 0.131, 0.4235, 0.4887], ["O", "8f", 0.1603, 0.1322, 0.4661], ["Cl", "4e", 0, 0.6273, 0.25]], "relaxed_in": "r²SCAN+rVV10", "starting_structure": "a measured one from the Crystallography Open Database"}, "ground_state": {"method": "r²SCAN+rVV10", "program": "our DFT code", "energy_above_hull_meV_per_atom": 39, "magnetic_order_without_4f_moments": "none"}, "run_times": {"this_property": ["Our DFT code, r²SCAN+rVV10 single point with density of states (58 atoms, 36 k-points, 392-point k-mesh for the density of states): 90 s on 16 vCPUs (AMD EPYC)."]}}